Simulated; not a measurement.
{"formula": "AgGaSn", "space_group": "Cm", "property": "optical response and colour of a metal", "method": {"name": "r²SCAN", "program": "dft", "known_error": "In our tests on 21 metals, its reflectance near 633 nm missed the measured one by 4 percentage points in the median, but by 19 to 28 in copper, TiN and AuAl₂, and in an earlier test by 38 in VN."}, "notes": ["The spectrum is that of independent particles, without local fields or spin–orbit coupling. The free electrons' damping isn't calculated, but taken as 0.1 eV. The transitions between bands are smeared by 0.1 eV, and their lifetimes, which would smooth peaks and dips, are left out.", "A reflectance is a flat surface's at normal incidence, and the colour is that of its mirror reflection in daylight. They and ε are means over polarisations. The film is free-standing and has that mean ε, and the sunlight is AM1.5G. The sphere is far smaller than the wavelength, and a value for a range is a mean over photon energy.", "r²SCAN puts the filled d bands of Ag too high, so any transitions from them begin too low, in a true metal by some tenths of an eV.", "The lowest plasmon is taken as the first energy at which ε₁ rises through zero with an ε₂ under 2, or under 5 if that zero is sharp. The strongest peak of energy loss can lie far higher. Over 8 eV ε₁ often grazes zero, so the plasmon can be many eV wide, and another zero could have counted. Its energy hasn't been tested against measurement.", "The remaining notes are on the crystal's structure and ground state.", "r²SCAN puts grey tin, the reference for Sn, about 0.1 eV per atom too far below white tin, the metal (against the real difference in Mehl et al., arXiv:2010.07168). So a metal's formation energy can be about 0.1 eV too high for each Sn atom, as our fit to measured intermetallics also finds, with a wide scatter. That changes its energy above the hull only where elemental Sn is a competing phase."], "structure": {"cell": {"a": 12.979, "b": 3.325, "c": 5.712, "beta": 92.29}, "sites": [["Ag", "2a", 0, 0, 0], ["Ag", "2a", 0.3611, 0, 0.2691], ["Ga", "2a", 0.3628, 0, 0.7711], ["Ga", "2a", 0.7253, 0, 0.5357], ["Sn", "2a", 0.0327, 0, 0.5036], ["Sn", "2a", 0.6876, 0, 0.0345]], "relaxed_in": "r²SCAN", "starting_structure": "a calculated one from the Alexandria database"}, "values": {"unscreened_plasma_energy_of_free_electrons_eV": 7.3, "least_unscreened_plasma_energy_over_polarisations_eV": 6.31, "polarisation_of_plasmon_and_onset": "in the direction in which the crystal conducts best", "lowest_plasmon_eV": 11.85, "interband_onset_eV": null, "reflectance_percent": {"450 nm": 79, "550 nm": 79, "633 nm": 80, "650 nm": 80}, "permittivity_at_633_nm": {"ε1": -28, "ε2": 27}, "interband_ε2": {"0.5 eV": 126, "0.75 eV": 102, "1 eV": 66, "1.25 eV": 50, "1.5 eV": 40, "2 eV": 25, "3 eV": 10, "5 eV": 3.1}, "plasmonic_quality_−ε1/ε2_at_633_nm": 1.1, "colour_CIELAB": {"L*": 91, "a*": 0, "b*": 0, "C*": 0}, "sunlight_absorbed_by_an_opaque_piece_percent": 19, "daylight_through_a_10_nm_film_percent": 13, "width_of_hyperbolic_range_eV": 0.0, "absorption_of_a_small_sphere_in_water_um2_per_um3": {"400 to 700 nm": 7.2, "700 to 1350 nm": 1.9}, "mean_interband_ε2_from_800_to_2500_nm": 73}, "ground_state": {"method": "r²SCAN", "program": "dft", "energy_above_hull_meV_per_atom": 112, "magnetic_order": "none"}, "notes_on_the_results": {"notes": ["The free electrons' plasma energy is 7.30 eV (8.1 along b, 7.4 at 31° from c and 6.3 at 33° from a). The plasmon is given for light polarised in the direction in which the crystal conducts best. With the transitions between bands, the lowest plasmon lies at 11.85 eV, where that polarisation's ε₁ rises through zero and ε₂, with the free electrons' part, is 0.71.", "For light polarised in the direction in which the crystal conducts best, the ε₂ of the transitions between bands is already over 1 at 0.3 eV, the lowest energy that is looked at, so no onset is given. A clear window, in which it stays under 1 just above the plasmon, is looked for only where the plasmon lies under 5 eV.", "At 633 nm, by axis, ε is −36 + 21i along b, −30 + 26i at 28° from a and −19 + 34i at 30° from c. Depending on the polarisation, the reflectance runs from 73 to 85%, a contrast of 12 points.", "The absorption of a small sphere of it in water has no strong, clear peak between 0.5 and 5 eV, but rises to 125 μm² per μm³ by 5 eV. The sphere's plasmon needs ε₁ near −3.5 and a small ε₂."]}, "run_times": {"this_property": ["r²SCAN single point with independent-particle optics (6 atoms, 480 k-points, 240-point k-mesh for the optics, 84 bands, k·p interpolation between the k-points): 1.7 min on 4 vCPUs (AMD EPYC)."]}}